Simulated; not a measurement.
{"formula": "RbIn(SeO3)2", "space_group": "Pnma", "property": "band gap", "method": {"name": "HSE06, without phonons or spin–orbit coupling, but for the values that name the coupling", "program": "dft", "known_error": "In our tests on crystals other than halides to which it gave 4 to 6 eV, HSE06 missed 14 measured band gaps by 0.4 eV on average, nearly always too narrow, and 28 edges of absorption by as much, either way."}, "structure": {"cell": {"a": 15.894, "b": 5.589, "c": 7.713}, "sites": [["Rb", "4c", 0.1102, 0.25, 0.079], ["In", "4c", 0.3713, 0.25, 0.1851], ["Se", "4c", 0.022, 0.25, 0.6191], ["Se", "4c", 0.2286, 0.25, 0.4985], ["O", "4c", 0.3334, 0.25, 0.4529], ["O", "4c", 0.4165, 0.25, 0.9181], ["O", "8d", 0.033, 0.0143, 0.7574], ["O", "8d", 0.2243, 0.0148, 0.6385]], "relaxed_in": "r²SCAN", "starting_structure": "a measured one from the Crystallography Open Database"}, "values": {"band_gap_eV": 4.83, "gap_type": "direct", "valence_top_at": "Γ", "conduction_bottom_at": "Γ", "least_direct_gap_eV": 4.83, "band_gap_with_spin_orbit_eV": 4.83}, "ground_state": {"method": "r²SCAN", "program": "dft", "energy_above_hull_meV_per_atom": 0, "band_gap_eV": 3.89, "magnetic_order": "none"}, "notes_on_the_results": {"notes": ["Spin–orbit coupling doesn't change the gap in r²SCAN on this structure, and so is taken not to change HSE06's."]}, "run_times": {"this_property": ["HSE06 single point with band energies (40 atoms, 8 k-points, bands at 4 k-points): 89 s on 16 vCPUs (Intel Xeon).", "r²SCAN+SOC single point with band energies (40 atoms, 12 k-points, with a search for the band edges over many further k-points): 60 s on 16 vCPUs (Intel Xeon).", "Together these used 40 vCPU-minutes.", "Of these, the runs added for a study of the band edges with spin–orbit coupling (methods run: r²SCAN+SOC) used 16 vCPU-minutes.", "A calculation may also rest on runs that weren't added for it."]}}